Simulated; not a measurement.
{"formula": "ScMgRu", "space_group": "Cmcm", "property": "relaxed structure and formation energy", "method": {"name": "r²SCAN", "program": "dft", "known_error": "On alloys and other crystals with few anions or none in our tests, it missed measured formation enthalpies by 0.05 eV per atom and volumes by 1.5% on average. Its competing phases and elements may have used any of our builds. Put on one zero, their energies agreed within 0.13 meV per atom in nine of ten, but about one magnetic run in fifty ended in another state."}, "notes": ["A learned potential took the relaxation's first steps, and DFT finished it. No distortion of lower symmetry was looked for, except any that an order of spins or orbitals brings, so the crystal may be unstable against one.", "The hull is built from a list of measured and predicted phases of these elements, in the same method. Most of those were relaxed by a learned potential and then loosely by DFT, which in a few left the potential's cell as it was.", "In our tests the cohesive energies of 22 transition metals missed by 0.4 eV per atom on average, and a compound carries its elements' errors in proportion.", "The states at the Fermi level are averaged over about 0.1 eV.", "The formation energy is relative to hcp Sc (ferromagnetic in r²SCAN, unlike the real metal; the moments lower that metal by about 40 meV per Sc atom), hcp Mg and hcp Ru.", "Our list of phases has no other structure of this formula, so none was compared."], "structure": {"cell": {"a": 3.297, "b": 14.198, "c": 4.523}, "sites": [["Sc", "4c", 0, 0.0732, 0.25], ["Mg", "4c", 0, 0.7672, 0.25], ["Ru", "4c", 0, 0.4175, 0.25]], "relaxed_in": "r²SCAN", "before_relaxation": {"source": "a calculated one from the Alexandria database", "space_group": "Cmcm", "cell": {"a": 3.306, "b": 14.237, "c": 4.558}, "sites": [["Sc", "4c", 0, 0.0734, 0.25], ["Mg", "4c", 0, 0.7664, 0.25], ["Ru", "4c", 0, 0.4175, 0.25]]}}, "values": {"formation_energy_eV_per_atom": -0.337, "energy_above_hull_meV_per_atom": 36, "cohesive_energy_eV_per_atom": 4.35, "band_gap_eV": 0.0, "states_at_fermi_level_per_eV_per_atom": 0.45, "unenhanced_sommerfeld_coefficient_mJ_per_K2_per_mol_of_atoms": 1.05, "density_g_per_cm3": 5.34, "volume_Å3_per_atom": 17.64, "magnetic_order": "none", "dimensions_of_bonding": 3, "is_polar": false, "nearest_neighbours_Å": {"Mg–Ru": 2.7, "Sc–Ru": 2.76}, "neighbours": {"Sc": "6 Ru (2 at 2.76 and 4 at 2.80 Å), 4 Sc (2 at 3.07 and 2 at 3.30 Å) and 4 Mg (2 at 3.20 and 2 at 3.21 Å)", "Mg": "2 Ru at 2.70 Å, 6 Mg (4 at 2.84 and 2 at 3.30 Å) and 4 Sc (2 at 3.20 and 2 at 3.21 Å)", "Ru": "2 Mg at 2.70 Å and 6 Sc (2 at 2.76 and 4 at 2.80 Å)"}, "shortest_distances_of_other_pairs_Å": {"Ru–Ru": 3.26}, "lowest_mixture_of_other_formulas": [{"formula": "ScRu", "space_group": "Pm-3m", "share_of_atoms": 0.667, "formation_energy_eV_per_atom": -0.559, "structure_is_from": "the Materials Project"}, {"formula": "Mg", "share_of_atoms": 0.333}], "energy_above_that_mixture_meV_per_atom": 36}, "notes_on_the_results": {"notes": ["No lower state came from starting with parallel or opposed spins."]}, "run_times": {"relaxation_and_ground_state": ["The learned potential PET-MAD, first guess at the structure, which DFT may not use (6 atoms): 10 s on 4 vCPUs (AMD EPYC).", "r²SCAN single point, 9 runs: from 6 s (6 atoms, 135 k-points, spin-polarised) to 26 s (12 atoms, 168 k-points, spin-polarised, light settings) on 4 vCPUs (AMD EPYC), summing to 2.1 min.", "r²SCAN single point, 2 runs (12 atoms, 168 k-points, spin-polarised, light settings): 10 to 11 s each on 16 vCPUs (AMD EPYC).", "r²SCAN relaxation (6 atoms, 360 k-points, 6 steps): 10 s on 4 vCPUs (AMD EPYC).", "r²SCAN relaxation (6 atoms, 900 k-points, 4 steps): 11 s on 16 vCPUs (AMD EPYC).", "r²SCAN single point with band energies (6 atoms, 450 k-points, bands at 346 k-points): 8 s on 16 vCPUs (AMD EPYC).", "Together these used 20 vCPU-minutes."]}}